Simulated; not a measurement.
{"formula": "Ru2TiAl", "space_group": "P4/mmm", "property": "orbital make-up of the electronic states", "method": {"name": "r²SCAN, with Löwdin's projections of the states", "program": "our DFT code", "known_error": "In our tests on 61 crystals, our DFT code and VASP agreed within 0.05 eV on a centre and 1 point on a share nine times in ten, but another choice of orbitals often changes a share by 10 to 60% of itself, and typically moves a centre by 0.1 eV, or by 0.3 for an early metal's d and 0.7 for a metal's p."}, "notes": ["Our DFT code projects the states on free atoms' orbitals, made orthogonal by Löwdin's method, and our own script averages over energy, so counts and shares are approximate.", "A shell's centre is the mean energy of the middle 80% of its filled states, over all its element's atoms, and its marks are the means around their 10% and 90% points. Its count includes its share of the bonds, so a formally empty shell has one too.", "Energies are from the Fermi level, and states are counted down to −12 eV, or −17 for Ti 3d and Al 3p. A shell may have gaps between its marks, so its centre is a mean and needn't be a level. Weight in a distant band can pull a mark far out, and the centre too.", "Densities of states are of both spins, and are converged to about 5%, except beside narrow peaks and in dips. Those at the Fermi level are averaged over about 0.1 eV, so beside a steep edge they take in its tail.", "The rest of the states lies in shells that aren't named, such as most elements' outer s, or in no orbital, as between the atoms. Most metals' empty p shells aren't projected on, so their neighbours' counts and shares take in part of that weight."], "values": {"filled_shells": {"Ru 4d": {"electrons_per_atom": 7.5, "centre_eV": -2.29, "lower_mark_eV": -4.3, "upper_mark_eV": -0.6}, "Ti 3d": {"electrons_per_atom": 2.7, "centre_eV": -2.4, "lower_mark_eV": -4.3, "upper_mark_eV": -0.6}, "Al 3p": {"electrons_per_atom": 2.2, "centre_eV": -3.21, "lower_mark_eV": -5.7, "upper_mark_eV": -0.8}}, "states_at_the_fermi_level_per_eV_per_atom": 0.58, "mean_states_per_eV_per_atom_in_ranges_from_the_fermi_level": {"−1.5 to 0 eV": 1.11, "−0.3 to 0 eV": 0.74, "0 to 0.3 eV": 0.46, "0 to 1.5 eV": 0.21}, "shares_at_the_fermi_level_percent": {"Ru 4d": 54, "Ti 3d": 24, "Al 3p": 10, "the rest": 12}, "states_at_the_fermi_level_per_eV_per_atom_of_its_element": {"Ru 4d": 0.63, "Ti 3d": 0.55, "Al 3p": 0.22}}, "structure": {"cell": {"a": 4.254, "c": 3.05}, "sites": [["Ru", "2e", 0, 0.5, 0.5], ["Ti", "1a", 0, 0, 0], ["Al", "1c", 0.5, 0.5, 0]], "relaxed_in": "r²SCAN", "starting_structure": "a calculated one from the Open Quantum Materials Database"}, "ground_state": {"method": "r²SCAN", "program": "our DFT code", "energy_above_hull_meV_per_atom": 0, "magnetic_order": "none"}, "notes_on_the_results": {"notes": ["Within 1.5 eV of the Fermi level the density of states, per eV and atom and averaged over about 0.1 eV, is highest (1.43) at −1.40 eV. Within 1.5 eV of the Fermi level it is lowest (0.062) at +1.05 eV."]}, "run_times": {"this_property": ["Our DFT code, r²SCAN single point with density of states (4 atoms, 768 k-points, 5,376-point k-mesh for the density of states): 31 s on 4 vCPUs (Intel Xeon)."]}}